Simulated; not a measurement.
{"formula": "Mg3VIr4", "space_group": "P4/mmm", "property": "magnetic ground state among collinear orders", "method": {"name": "r²SCAN", "program": "dft", "known_error": "On metals of V to Ni other than oxides and halides in our tests, it told rightly whether a magnet has a net moment or is an antiferromagnet in 82 of 96, made strong magnets' net moments 14% too large on average, and gave moments to 13 of 22 that have no magnetic order. Its competing phases and elements may have used any of our builds. Put on one zero, their energies agreed within 0.13 meV per atom in nine of ten, but about one magnetic run in fifty ended in another state."}, "notes": ["The moments are spins alone, and a site's is that within a sphere whose radius is about 0.4 of its atom's shortest bond.", "The values with spin–orbit coupling rest on a further run, with no atom moved and the spins started along c. All the others leave it out.", "Plain r²SCAN's moments in the antiferromagnetic metals that we tested were about right where the measured ones are large, but 1 to 2 μB too high where those are about 2 μB or less. Plain r²SCAN also gives moments, small or large, to many metals that have no magnetic order."], "caution": "Some of these results are doubtful; see the notes after them.", "values": {"magnetic_order": "antiferromagnetic", "kind_of_order_is_decided_in_this_method": false, "net_moment_μB_per_formula_unit": 0.0, "site_moments_μB": {"V": [0.53, -0.53]}, "with_spin_orbit": {"sizes_of_spin_moments_μB": {"V": 0.55}}, "without_it_on_the_same_k_points": {"sizes_of_spin_moments_μB": {"V": 0.55}}, "list_of_orders": [{"order": "the ground state's order (spins opposed in none of the V–V pairs at 3.04 Å and all at 12.47 Å)", "energy_meV_per_magnetic_atom": -1.4}, {"order": "spins opposed in none of the V–V pairs at 3.04 Å and half at 12.47 Å", "energy_meV_per_magnetic_atom": -0.4}, {"order": "parallel spins", "energy_meV_per_magnetic_atom": 0}, {"order": "spins opposed in 1/4 of the V–V pairs at 3.04 Å and none at 12.47 Å", "energy_meV_per_magnetic_atom": 12.5}]}, "structure": {"cell": {"a": 3.045, "c": 12.469}, "sites": [["Mg", "1a", 0, 0, 0], ["Mg", "2g", 0, 0, 0.2467], ["V", "1b", 0, 0, 0.5], ["Ir", "2h", 0.5, 0.5, 0.1243], ["Ir", "2h", 0.5, 0.5, 0.3839]], "relaxed_in": "r²SCAN", "starting_structure": "a calculated one from the Alexandria database"}, "ground_state": {"method": "r²SCAN", "program": "dft", "energy_above_hull_meV_per_atom": 74}, "notes_on_the_results": {"notes": ["By their coarse meshes of k-points, the list's energies can be several meV off.", "The crystal lies 74 meV per atom above another structure of this formula, one built by analogy with a form of UMg₃Ir₄, in space group P4/mmm too but with its atoms arranged differently.", "The magnetic order is undecided, since the lowest states are too close to rank with confidence. One of them has a net moment of 0.5 μB per formula unit, and the values are for another. Spins are parallel out to 12.18 Å, and opposed in all of the V–V pairs at 12.47 Å and in none at 12.55 Å. The spins form alternating (001) layers, 12.5 Å apart.", "This is the lowest state found from ten collinear starts. The list's distances and energies, per V, are from rougher runs with fewer k-points, on the structure relaxed from parallel spins. With the full k-points, and relaxed only where that promised a gain, this state lies 0.5 meV per V below parallel spins. Relaxing this order promised next to no gain, so its structure is the one to which the parallel start relaxed. The list leaves out further states, from +19.2 up."]}}